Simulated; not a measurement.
{"reaction": "ZrCl4(SMe2) → ZrCl4 + Me2S", "what": "Loss of SMe2 from tetrachloro(dimethyl sulfide)zirconium as a neutral molecule, in the gas", "ligands": {"SMe2": "dimethyl sulfide"}, "about": "Each species is calculated as one uncharged molecule in vacuum, in its lowest form found, whatever its form in a real solid, liquid or vapour. Molecules are chosen to fill series, and some have never been made.", "series": ["Loss of SMe2 from MCl4(SMe2) as a neutral molecule, in the gas", "Loss of L from ZrCl4L as a neutral molecule, in the gas", "Loss of SMe2 from Zr(SMe2)Z4 as a neutral molecule, in the gas"], "method": {"program": "The DFT code, in Gaussian basis sets, with all electrons and scalar relativity (X2C).", "structures": "Shapes, conformers and spins were searched with the learned potential OrbMol-v2. The lowest few of each spin were then relaxed in PBE0-D3(BJ), which also gave the harmonic vibrations. That used x2c-TZVPPall on C and H, and the energies' basis on other atoms.", "energies": "Single points on those structures, each with a search for lower electronic states, in x2c-TZVPPall (quadruple zeta from K on) with added diffuse functions, and with no counterpoise correction. Open shells are unrestricted, and so is a singlet where that lowers it. Each species has the spin that is lowest in ωB97M-V, which is the main method. ωB97M(2) is a double hybrid.", "CCSD(T)": "On restricted Hartree–Fock orbitals, in x2c-TZVPPall, plus MP2's change on going to x2c-QZVPPall with added diffuse functions. Hf to Hg instead have cc-pwCVTZ-PP and cc-pwCVQZ-PP, with core potentials. The valence is correlated, with any shells just under it, and the rest is frozen. It isn't extrapolated to a complete basis.", "thermal_terms": "An ideal gas at 1 bar, of rigid rotors with PBE0-D3(BJ)'s unscaled harmonic vibrations. The entropy of modes under about 100 cm⁻¹ is damped by Grimme's formula. Only one conformer counts, so entropies and free energies of floppy molecules are rough. All the methods share these terms, and the spin–orbit shift.", "charges_and_bond_orders": "Intrinsic charges and spin populations come from the DFT code's own form of intrinsic atomic orbitals, and bond orders are Wiberg–Mayer indices in similar orbitals.", "spin_orbit_coupling": "Its shift is that of self-consistent two-component PBE0, in a triple-zeta basis with spin–orbit core potentials on heavy atoms. A light degenerate radical has its first-order lowering instead, and a free F, Cl or Br atom has its hydride's shift plus that lowering (an atom's from the DFT code's built-in PBE atom)."}, "check_against_measurements": "This reaction counts as unchecked, as the check had too few cases like it. On 25 measured binding enthalpies of neutral ligands (mostly CO on transition metals, and amines and ethers on group 13), ωB97M-V is off by a mean of 13 kJ/mol (12%), and misses the marks that were set beforehand.", "check_of_the_search": "Of 139 random reactions that were searched again, with 2.5 times the effort and other random starts, 0 of 263 species and 2 of 32 saddles came out over 4 kJ/mol lower. The largest fall in a barrier was 41 kJ/mol (13%). The reaction enthalpies moved by a mean of 0.1 kJ/mol (0.04%). That leaves out 1 whose repeat hadn't ended.", "products_less_reactants": {"enthalpy_at_298_K_kJ_per_mol": {"ωB97M-V": 74.4, "PBE0-D3(BJ)": 76.4, "r²SCAN-D4": 72.0, "ωB97M(2)": 75.8, "CCSD(T)": 74.1}, "agreement": "The 5 values agree on its sign. They span 4 kJ/mol, or 6% of ωB97M-V's.", "its_parts_kJ_per_mol": {"ωB97M-V electronic energy": 80.7, "spin–orbit shift": 0.0, "PBE0-D3(BJ) zero-point energy": -5.3, "heating to 298 K": -0.9}, "PBE0-D3(BJ)_entropy_at_298_K_J_per_mol_K": 152, "ωB97M-V_Gibbs_energy_at_1_bar_kJ_per_mol": {"298 K": 29, "500 K": -3, "700 K": -34}, "D3(BJ)_dispersion's_part_of_PBE0's_value_kJ_per_mol": 22.7}, "the_broken_bond_in_PBE0-D3(BJ)": {"ligand": "SMe2", "distances_Å": {"Zr–S": 2.805}, "bond_order": 0.35, "relaxed_force_constant_N_per_m": 57, "ligand's_intrinsic_charge_e": 0.21, "ligand's_Bader_charge_e": 0.1, "electronic_energy_to_part_the_unrelaxed_fragments_kJ_per_mol": 108, "their_relaxation_afterwards_kJ_per_mol": {"the rest": -24, "the ligand": -1}}, "ceilings_on_the_rate": {"method": "A rough ceiling, as no path was searched: the equilibrium constant, times the rate at which the two products would rejoin if every collision of hard spheres 5 Å across did so, and at most kT/h. A barrier to rejoining, a change of spin or the need to line up makes the real rate lower, perhaps by powers of ten. It's the forward rate alone, in the high-pressure limit, so a small molecule at a reactor's pressure can be far slower, and a surface far faster. The rates aren't checked against measurements, and an error of 10 kJ/mol changes one 8-fold at 300 °C. The methods share their entropies, whose error can be tenfold too, and isn't in the spread.", "200 °C": {"log10_of_the_rate_per_s": {"ωB97M-V": 9.6, "PBE0-D3(BJ)": 9.4, "r²SCAN-D4": 9.9, "ωB97M(2)": 9.4, "CCSD(T)": 9.6}, "spread_across_methods_in_powers_of_ten": 0.5, "in_ωB97M-V": {"set_by": "the products' parting", "ΔH_kJ_per_mol": 72, "log10_of_the_prefactor_of_exp(−ΔH/RT)_per_s": 17.5}}, "300 °C": {"log10_of_the_rate_per_s": {"ωB97M-V": 11.0, "PBE0-D3(BJ)": 10.8, "r²SCAN-D4": 11.2, "ωB97M(2)": 10.9, "CCSD(T)": 11.0}, "spread_across_methods_in_powers_of_ten": 0.4, "in_ωB97M-V": {"set_by": "the products' parting", "ΔH_kJ_per_mol": 70, "log10_of_the_prefactor_of_exp(−ΔH/RT)_per_s": 17.4}}, "400 °C": {"log10_of_the_rate_per_s": {"ωB97M-V": 12.0, "PBE0-D3(BJ)": 11.8, "r²SCAN-D4": 12.2, "ωB97M(2)": 11.9, "CCSD(T)": 12.0}, "spread_across_methods_in_powers_of_ten": 0.3, "in_ωB97M-V": {"set_by": "the products' parting", "ΔH_kJ_per_mol": 68, "log10_of_the_prefactor_of_exp(−ΔH/RT)_per_s": 17.3}}}, "species": [{"species": "ZrCl4(SMe2)", "name": "tetrachloro(dimethyl sulfide)zirconium", "formula": "C2H6Cl4SZr", "spin": "singlet", "starts_relaxed": {"by the learned potential": 40, "by DFT, until clearly higher": 1}, "in_PBE0-D3(BJ)": {"bonds_to_the_centre": [{"ligand": "Cl", "count": 4, "distances_Å": {"Zr–Cl": 2.341}, "bond_order": 1.0, "relaxed_force_constant_N_per_m": 223, "ligand's_intrinsic_charge_e": -0.34}, {"ligand": "SMe2", "count": 1, "distances_Å": {"Zr–S": 2.805}, "bond_order": 0.35, "relaxed_force_constant_N_per_m": 57, "ligand's_intrinsic_charge_e": 0.21}], "angles_degrees": {"Cl–Zr–Cl": [99, 116, 120], "Cl–Zr–S": [79, 84, 177]}, "centre's_charge_e": {"intrinsic": 1.22, "Bader": 2.38}, "dipole_moment_D": 5.35, "highest_filled_level_eV": -7.97, "orbital_gap_eV": 5.62, "zero_point_energy_kJ_per_mol": 217.1, "entropy_at_298_K_J_per_mol_K": 495, "strongest_harmonic_infrared_bands_[cm⁻¹,km/mol]": [[388, 156], [400, 226], [1058, 16], [1465, 23], [3064, 21]], "atoms_Å": "Zr 0.000 0.000 0.000; Cl 0.810 -2.066 0.747; Cl -1.971 -0.723 -1.057; Cl 1.843 0.691 -1.284; Cl -0.273 1.072 2.075; C 0.077 3.710 -0.333; S -0.960 2.424 -1.034; C -2.506 2.751 -0.182; H 1.079 3.565 -0.735; H -0.301 4.685 -0.637; H 0.101 3.626 0.752; H -2.887 3.725 -0.486; H -2.357 2.715 0.897; H -3.205 1.974 -0.483"}}, {"species": "ZrCl4", "name": "zirconium tetrachloride", "formula": "Cl4Zr", "spin": "singlet", "starts_relaxed": {"by the learned potential": 16, "by DFT, until clearly higher": 3}, "in_PBE0-D3(BJ)": {"bonds_to_the_centre": [{"ligand": "Cl", "count": 4, "distances_Å": {"Zr–Cl": 2.316}, "bond_order": 1.06, "relaxed_force_constant_N_per_m": 249, "ligand's_intrinsic_charge_e": -0.32}], "angles_degrees": {"Cl–Zr–Cl": [109, 110]}, "centre's_charge_e": {"intrinsic": 1.26, "Bader": 2.37}, "dipole_moment_D": 0.0, "highest_filled_level_eV": -9.71, "orbital_gap_eV": 7.02, "zero_point_energy_kJ_per_mol": 13.0, "entropy_at_298_K_J_per_mol_K": 363, "strongest_harmonic_infrared_bands_[cm⁻¹,km/mol]": [[105, 8], [427, 352]], "atoms_Å": "Zr 0.000 0.000 0.000; Cl 0.553 -2.246 0.125; Cl 0.096 0.698 -2.206; Cl 1.498 1.234 1.263; Cl -2.144 0.314 0.816"}}, {"species": "Me2S", "name": "dimethyl sulfide", "formula": "C2H6S", "smiles": "CSC", "spin": "singlet"}], "run_times": ["search over shapes, conformers and spins, with the learned potential OrbMol-v2, 3 runs (5 to 14 atoms): 14 to 99 s each on 4 vCPUs (AMD EPYC).", "PBE0-D3(BJ) relaxations and vibrations, in the DFT code (14 atoms): 300 s on 8 vCPUs (AMD EPYC).", "single points in four functionals, with PBE0's charges and bond orders, in the DFT code (14 atoms): 162 s on 8 vCPUs (AMD EPYC).", "PBE0-D3(BJ) relaxations and vibrations, in the DFT code, 2 runs (5 to 9 atoms): 12 to 208 s each on 4 vCPUs (AMD EPYC).", "single points in four functionals, with PBE0's charges and bond orders, in the DFT code, 2 runs (5 to 9 atoms): 29 to 40 s each on 4 vCPUs (AMD EPYC).", "PBE0 single points without and with spin–orbit coupling, in the DFT code (14 atoms): 21 s on 8 vCPUs (AMD EPYC).", "CCSD(T) in a triple-zeta basis, and MP2 in a quadruple-zeta one, in the DFT code (14 atoms): 569 s on 16 vCPUs (AMD EPYC).", "PBE0 single points without and with spin–orbit coupling, in the DFT code, 2 runs (5 to 9 atoms): 4 to 7 s each on 4 vCPUs (AMD EPYC).", "CCSD(T) in a triple-zeta basis, and MP2 in a quadruple-zeta one, in the DFT code, 2 runs (5 to 9 atoms): 10 to 30 s each on 8 vCPUs (AMD EPYC).", "PBE0-D3(BJ) single points of the two unrelaxed fragments, in the DFT code (5 atoms): 19 s on 4 vCPUs (AMD EPYC)."]}